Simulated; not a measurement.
{"material": "amorphous Al₀.₇Hf₀.₃O₁N₀.₄₃ on GaN", "family": "amorphous insulators on GaN and silicon carbide", "design": {"channel": "GaN", "host": "Al", "guest": "Hf", "share": 0.3, "nitrogen": 0.3}, "what": "one cell of amorphous Al₀.₇Hf₀.₃O₁N₀.₄₃", "formula": "Al35Hf15N21O51", "method": "Quenched from the melt with the learned potential PET-MAD, which also gave the vibrations, and relaxed with its cell in r²SCAN (our DFT code). The gap with vibrations is from one snapshot, so its difference from the gap at rest is noisy. A gap is at Γ. It passes over one filled level for every 20 anions, and up to as many empty ones that are spread over fewer than ten atoms. Our DFT code is version 0.2.0, and VASP is version 6.6.1, in our patched build r10. PET-MAD gives forces in two ways, as the gradient of its energy and by a quicker direct prediction, which needn't agree with it. This cell was quenched with the gradient, and the glasses in the method's own check against measurements with the direct forces. The optical permittivity is from r²SCAN in VASP.", "check_against_measurements": {"summary": "Barriers for holes were compared with 18 photoemission values from three groups, mostly of simple oxides on GaN. A change of insulator within one group's values was 0.63 eV off, against 1.03 eV for predicting no change, but among the metal oxides alone it was hardly better than predicting no change. Barriers for electrons failed the same check (1.6 eV off, no better than no change), and oxynitrides, the interface's own dipole and the other properties are unchecked.", "properties": {"barrier for holes": {"bar": "missed, with an error in a change of 0.63 eV, where 0.5 was allowed and predicting no change gives 1.03", "least_change_taken_as_resolved": "0.65 eV"}}, "failed": {"barrier for electrons": "an error in a change of 1.63 eV, against a bar of 0.50 and 1.60 for predicting no change"}}, "known_limit": "Against 12 measured cases on GaN and SiC, ten of this method's conduction edges were within about 0.8 eV, as often high as low. MgO's was about 3 eV too low, and that of an oxide of Al and Ti 1.5 eV too high. So a change in the barrier for electrons between insulators was no better than predicting none.", "caveats": ["By our own rule, a cell is partly crystallised if its cations' strongest Bragg peak is over half a perfect crystal's. Glassy ones have 0.15 to 0.4 of it, and some lie between.", "The hybrid's gaps of these glasses can miss those of real films by about 2 eV either way. Silica's is 9.9 eV against a measured 8.9 (Afanas'ev and Stesmans, 2000), and MgO's barriers on GaN are 2.3 eV for holes and 0.1 for electrons, against a measured 1.2 and 2.8 (Supardan and colleagues, 2019)."], "quench_ps": 13.8, "partly_crystallised": false, "density_g_cm3": 5.415, "optical_permittivity_zz": 3.817, "gap_ev": {"r2scan": 3.769, "hse06": 4.613, "dielectric_dependent_pbe0": 5.451, "dielectric_dependent_pbe0_with_vibrations": 5.255}, "cations": {"Al": {"anions_around": 4.171, "median_bond_angstrom": 1.827}, "Hf": {"anions_around": 6.4, "median_bond_angstrom": 2.163}}, "largest_force_left_ev_angstrom": 0.015, "structure_from_learned_potential": {"lattice_angstrom": [[11.313, 0.0, 0.0], [0.0, 11.313, 0.0], [0.0, 0.0, 11.313]], "sites_fractional": [["O", 0.5477, 0.4657, 0.4271], ["Hf", 0.0714, 0.1624, 0.2576], ["O", 0.4756, 0.5351, 0.0176], ["Hf", 0.3006, 0.8655, 0.9037], ["Hf", 0.8905, 0.8144, 0.7288], ["Al", 0.6553, 0.767, 0.5999], ["Al", 0.7612, 0.6039, 0.8078], ["O", 0.7456, 0.726, 0.3311], ["N", 0.4149, 0.7339, 0.8481], ["O", 0.056, 0.5746, 0.9647], ["Al", 0.1767, 0.9411, 0.3516], ["Al", 0.4132, 0.8098, 0.3067], ["Hf", 0.0069, 0.0614, 0.5625], ["Al", 0.6351, 0.6114, 0.0191], ["O", 0.7412, 0.4476, 0.744], ["O", 0.8509, 0.051, 0.4797], ["Al", 0.3772, 0.2842, 0.8701], ["O", 0.9534, 0.2361, 0.6287], ["Al", 0.2617, 0.9017, 0.5871], ["O", 0.5796, 0.3273, 0.6392], ["O", 0.8793, 0.4356, 0.5788], ["Al", 0.1378, 0.1334, 0.9553], ["Al", 0.5149, 0.9321, 0.5223], ["Hf", 0.7631, 0.1394, 0.1746], ["Al", 0.2045, 0.3462, 0.116], ["Al", 0.2085, 0.2566, 0.5163], ["Al", 0.4045, 0.4158, 0.388], ["Hf", 0.7905, 0.4181, 0.208], ["O", 0.609, 0.5734, 0.8604], ["O", 0.2478, 0.1881, 0.8605], ["O", 0.001, 0.3983, 0.7768], ["O", 0.8776, 0.3909, 0.0293], ["Al", 0.6406, 0.3202, 0.7872], ["O", 0.0134, 0.1832, 0.8621], ["O", 0.1776, 0.5797, 0.7295], ["N", 0.4438, 0.982, 0.9548], ["O", 0.6641, 0.6243, 0.5389], ["Al", 0.0842, 0.272, 0.7239], ["O", 0.7748, 0.2343, 0.7909], ["N", 0.0713, 0.1999, 0.4375], ["N", 0.9463, 0.6398, 0.7289], ["O", 0.3601, 0.4319, 0.8274], ["Al", 0.4074, 0.727, 0.6816], ["Al", 0.7931, 0.7959, 0.0208], ["Al", 0.8672, 0.3444, 0.7171], ["Al", 0.4524, 0.5675, 0.8529], ["N", 0.8869, 0.8863, 0.9189], ["Hf", 0.8459, 0.0627, 0.8452], ["O", 0.2965, 0.7488, 0.5769], ["O", 0.8292, 0.8635, 0.1651], ["N", 0.0287, 0.981, 0.2746], ["O", 0.1693, 0.1481, 0.6426], ["O", 0.0417, 0.4524, 0.4135], ["O", 0.6665, 0.0123, 0.8386], ["Al", 0.2501, 0.6732, 0.4495], ["O", 0.9689, 0.7512, 0.3334], ["Al", 0.0413, 0.8697, 0.9615], ["Al", 0.4817, 0.2163, 0.5774], ["Hf", 0.3635, 0.5719, 0.1488], ["O", 0.4542, 0.9289, 0.2301], ["N", 0.9337, 0.9944, 0.7114], ["O", 0.2565, 0.7956, 0.3385], ["N", 0.8009, 0.6329, 0.9692], ["O", 0.5712, 0.0937, 0.5289], ["O", 0.4204, 0.571, 0.6795], ["Al", 0.1694, 0.4549, 0.3182], ["O", 0.6185, 0.0823, 0.0746], ["O", 0.8569, 0.1378, 0.0222], ["N", 0.54, 0.2612, 0.9091], ["N", 0.8928, 0.254, 0.2596], ["O", 0.2406, 0.0677, 0.293], ["O", 0.9142, 0.5606, 0.1815], ["Al", 0.4771, 0.0204, 0.1174], ["O", 0.6339, 0.7782, 0.004], ["N", 0.2819, 0.9401, 0.7426], ["N", 0.1829, 0.508, 0.1588], ["Al", 0.5647, 0.0951, 0.9237], ["Al", 0.869, 0.6252, 0.3167], ["O", 0.126, 0.7817, 0.8666], ["O", 0.4062, 0.1905, 0.7117], ["Al", 0.0765, 0.6408, 0.8252], ["O", 0.6606, 0.5458, 0.1663], ["O", 0.6735, 0.8906, 0.4965], ["N", 0.2952, 0.5344, 0.3883], ["O", 0.4359, 0.1671, 0.1861], ["Hf", 0.6011, 0.6255, 0.3509], ["Al", 0.9544, 0.2606, 0.9992], ["Al", 0.7108, 0.12, 0.4628], ["O", 0.5046, 0.7695, 0.4255], ["Hf", 0.4996, 0.3099, 0.1001], ["Al", 0.0256, 0.7875, 0.4807], ["Al", 0.2867, 0.0964, 0.736], ["Al", 0.2909, 0.4798, 0.6959], ["N", 0.5213, 0.8392, 0.6589], ["N", 0.0948, 0.2322, 0.0745], ["N", 0.3726, 0.2614, 0.4562], ["Hf", 0.6928, 0.4454, 0.5379], ["Al", 0.9162, 0.5418, 0.0238], ["O", 0.0512, 0.7767, 0.0932], ["N", 0.7238, 0.7598, 0.7492], ["Al", 0.9789, 0.8501, 0.206], ["N", 0.1189, 0.9181, 0.5056], ["N", 0.2153, 0.3013, 0.2729], ["O", 0.71, 0.0459, 0.3168], ["O", 0.3664, 0.9706, 0.4945], ["O", 0.3336, 0.3223, 0.0273], ["Al", 0.3319, 0.1905, 0.3067], ["Hf", 0.0443, 0.5171, 0.6105], ["O", 0.6677, 0.2901, 0.1702], ["O", 0.2802, 0.7051, 0.0586], ["O", 0.1484, 0.982, 0.9783], ["Hf", 0.9257, 0.313, 0.4393], ["O", 0.1004, 0.6562, 0.5039], ["O", 0.7438, 0.2712, 0.4761], ["Al", 0.1386, 0.6444, 0.0784], ["Hf", 0.5736, 0.8445, 0.8417], ["Hf", 0.8019, 0.8942, 0.3788], ["O", 0.4693, 0.6795, 0.2339], ["O", 0.8849, 0.8146, 0.5365], ["O", 0.4383, 0.4144, 0.2285], ["N", 0.7879, 0.4906, 0.3716], ["N", 0.1835, 0.3773, 0.6243]]}, "structure_after_r2scan": {"lattice_angstrom": [[11.428, -0.093, 0.04], [-0.093, 11.075, -0.053], [0.04, -0.053, 11.467]], "sites_fractional": [["O", 0.5397, 0.4703, 0.4387], ["Hf", 0.0803, 0.1615, 0.2563], ["O", 0.4686, 0.5464, 0.0174], ["Hf", 0.2984, 0.8674, 0.9076], ["Hf", 0.8915, 0.8145, 0.7327], ["Al", 0.6536, 0.7729, 0.6154], ["Al", 0.7559, 0.602, 0.8054], ["O", 0.728, 0.7313, 0.3204], ["N", 0.4116, 0.735, 0.8525], ["O", 0.0522, 0.5694, 0.9662], ["Al", 0.176, 0.9407, 0.351], ["Al", 0.4132, 0.8176, 0.3055], ["Hf", 0.0066, 0.0578, 0.5632], ["Al", 0.6345, 0.5972, 0.0059], ["O", 0.7451, 0.4511, 0.7346], ["O", 0.8522, 0.0573, 0.4803], ["Al", 0.3824, 0.286, 0.8816], ["O", 0.9552, 0.2366, 0.6255], ["Al", 0.2565, 0.904, 0.5908], ["O", 0.5827, 0.3264, 0.6368], ["O", 0.8807, 0.4383, 0.5694], ["Al", 0.1428, 0.1342, 0.9539], ["Al", 0.5104, 0.9345, 0.5313], ["Hf", 0.7679, 0.1132, 0.1721], ["Al", 0.2158, 0.3456, 0.116], ["Al", 0.2124, 0.2525, 0.5161], ["Al", 0.4018, 0.4182, 0.3874], ["Hf", 0.7938, 0.3979, 0.2055], ["O", 0.6038, 0.5597, 0.8539], ["O", 0.2583, 0.1836, 0.8661], ["O", 0.0006, 0.4036, 0.768], ["O", 0.8828, 0.3847, 0.0328], ["Al", 0.642, 0.3239, 0.7835], ["O", 0.021, 0.1888, 0.8621], ["O", 0.1769, 0.5808, 0.7295], ["N", 0.4479, 0.9846, 0.9538], ["O", 0.6611, 0.6326, 0.5437], ["Al", 0.0827, 0.2733, 0.7207], ["O", 0.7768, 0.2376, 0.7872], ["N", 0.0765, 0.1955, 0.4372], ["N", 0.9515, 0.6421, 0.7245], ["O", 0.3543, 0.4312, 0.83], ["Al", 0.3999, 0.7324, 0.6884], ["Al", 0.7904, 0.7956, 0.0144], ["Al", 0.868, 0.3472, 0.7093], ["Al", 0.4478, 0.5675, 0.8524], ["N", 0.8895, 0.8853, 0.9154], ["Hf", 0.8471, 0.0672, 0.8457], ["O", 0.2969, 0.7502, 0.5773], ["O", 0.8277, 0.8757, 0.1547], ["N", 0.0341, 0.9782, 0.2751], ["O", 0.1681, 0.1461, 0.6466], ["O", 0.0425, 0.4467, 0.4066], ["O", 0.6698, 0.0147, 0.8403], ["Al", 0.2492, 0.6772, 0.4499], ["O", 0.9498, 0.7533, 0.3342], ["Al", 0.0402, 0.8671, 0.9646], ["Al", 0.4793, 0.2154, 0.5748], ["Hf", 0.3622, 0.5812, 0.1523], ["O", 0.4531, 0.9336, 0.2243], ["N", 0.9345, 0.9972, 0.7126], ["O", 0.2597, 0.7987, 0.3397], ["N", 0.7985, 0.6292, 0.9628], ["O", 0.5723, 0.0944, 0.527], ["O", 0.4158, 0.5732, 0.6828], ["Al", 0.171, 0.4554, 0.3153], ["O", 0.628, 0.0681, 0.0704], ["O", 0.8646, 0.1324, 0.0213], ["N", 0.546, 0.2662, 0.9093], ["N", 0.8984, 0.2448, 0.2592], ["O", 0.2467, 0.0655, 0.2929], ["O", 0.898, 0.5635, 0.1772], ["Al", 0.4799, 0.0292, 0.1163], ["O", 0.6326, 0.7705, 0.0016], ["N", 0.2743, 0.9357, 0.7473], ["N", 0.1851, 0.5105, 0.1581], ["Al", 0.5706, 0.0995, 0.9255], ["Al", 0.8473, 0.6271, 0.3075], ["O", 0.1276, 0.7744, 0.8772], ["O", 0.4073, 0.1912, 0.7083], ["Al", 0.0737, 0.6342, 0.8265], ["O", 0.656, 0.4753, 0.1075], ["O", 0.6755, 0.8906, 0.5094], ["N", 0.295, 0.5386, 0.3854], ["O", 0.446, 0.1759, 0.1825], ["Hf", 0.5871, 0.6387, 0.3784], ["Al", 0.9627, 0.2575, 0.0035], ["Al", 0.7103, 0.1197, 0.4616], ["O", 0.4957, 0.7911, 0.432], ["Hf", 0.5223, 0.3369, 0.1022], ["Al", 0.021, 0.7854, 0.4764], ["Al", 0.2886, 0.0965, 0.7362], ["Al", 0.2884, 0.4783, 0.6989], ["N", 0.5195, 0.8429, 0.668], ["N", 0.1021, 0.2325, 0.0748], ["N", 0.3733, 0.2616, 0.4543], ["Hf", 0.6933, 0.4429, 0.5326], ["Al", 0.9109, 0.5403, 0.0237], ["O", 0.0434, 0.7732, 0.0954], ["N", 0.7237, 0.7607, 0.7559], ["Al", 0.9711, 0.8509, 0.2054], ["N", 0.119, 0.9159, 0.5035], ["N", 0.2229, 0.3013, 0.2707], ["O", 0.7104, 0.0368, 0.3226], ["O", 0.3651, 0.985, 0.5155], ["O", 0.3474, 0.3277, 0.0335], ["Al", 0.3408, 0.1909, 0.3007], ["Hf", 0.0461, 0.5179, 0.6071], ["O", 0.6717, 0.2635, 0.1828], ["O", 0.2779, 0.7153, 0.065], ["O", 0.148, 0.9812, 0.9826], ["Hf", 0.9319, 0.3045, 0.4378], ["O", 0.0994, 0.6566, 0.4974], ["O", 0.7452, 0.2727, 0.4728], ["Al", 0.1382, 0.6451, 0.0752], ["Hf", 0.5684, 0.8481, 0.8491], ["Hf", 0.7985, 0.8907, 0.3912], ["O", 0.4741, 0.682, 0.2441], ["O", 0.8868, 0.8186, 0.5392], ["O", 0.4427, 0.4255, 0.2321], ["N", 0.7662, 0.4943, 0.3604], ["N", 0.1833, 0.3777, 0.621]]}, "run_times": ["r²SCAN and HSE06 on the channel's crystal in our DFT code (4 atoms): 11 s on 16 vCPUs (Intel Xeon).", "melt and quench of the insulator on the channel with PET-MAD, 10 runs (305 atoms): 1,012 to 1,659 s each on 16 vCPUs (AMD EPYC, Intel Xeon).", "r²SCAN relaxation of the stack in our DFT code, 10 runs (395 atoms): 404 to 1,120 s each on 16 vCPUs (Intel Xeon).", "melt, quench and vibrations of the glass with PET-MAD, on its energy's gradient, 6 runs (122 atoms): 3,407 to 4,444 s each on 4 vCPUs (AMD EPYC).", "r²SCAN relaxation of the glass in our DFT code, 6 runs (122 atoms): 259 to 600 s each on 16 vCPUs (AMD EPYC, Intel Xeon).", "levels of the glass in our DFT code, once with HSE06 and twice with dielectric-dependent PBE0, 6 runs (122 atoms): 296 to 599 s each on 16 vCPUs (AMD EPYC, Intel Xeon)."]}